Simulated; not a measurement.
{"film": "amorphous In–Ti oxide (In:Ti = 5:1)", "defect": "one H in an oxygen vacancy", "method": "Plane-wave PAW DFT in our DFT code, at the one k-point (¼, ¼, ¼) and at the film's own fixed lattice. r²SCAN found the structures, with the middle of a smooth cutoff at 330 eV in the searches and then at 540 eV. HSE06, DD-PBE0 and HISS are single points at those structures, at 510 eV. DD-PBE0 has 1/ε∞ = 0.24 of exact exchange, by the film's calculated ε∞, and HISS is a double range-separated hybrid. An even number of electrons was relaxed without spin, and then tested for a lower magnetic state in r²SCAN, but in the hybrids' single points only at saddles with a narrow gap, and where Ti has about a fifth or more of r²SCAN's highest filled level. \"HSE06, relaxed\" is no single point, but has each structure converged again in HSE06. At each charge DFT relaxed starting structures about the site, and for a full shell that stayed there a learned potential proposed more. The lowest form at the site was taken, which needn't be the lowest in the cell. Where hops were searched, it then settled, step by step, into any lower minimum that it reaches with its electrons kept, either over less than 0.2 eV or, if that minimum is no hop away, by a way no higher than its lowest hop. Values are for the settled form unless they say otherwise. No search was made for single electrons on one or two Ti ions, which r²SCAN may not hold. Only forms with the H on metal were searched, and a hydroxyl beside trapped electrons may lie lower, as one did by 1.1 eV in r²SCAN in a cell of amorphous SnO₂. Further electrons count as the defect's if a metal within 4.2 Å of the H has a good share of them, so their trap may be a new bond beside it. Some starts at −1 moved metals, an O or the H by 1 to 3 Å to make room for one, and how fast such a form arises is unknown. The learned potential followed up only the first round of those starts, and only where that gave a new or lower form. A formation energy has the Fermi level at the conduction edge, counts O from ½O₂ and H from ½H₂ at rest, and has Kumagai and Oba's correction for a charge's images. A level (q/q′) is the Fermi level at which those charges tie. Levels are counted from the same method's conduction edge in the perfect cell, with its atoms at rest, so a negative one is in the gap and a positive one in the band. A hop moves an O or H by over 1.5 Å to another site, or changes what an H is bonded to. It keeps any trapped electrons at every minimum and saddle on its way, and in r²SCAN has a barrier back of at least 0.15 eV. Its barrier is r²SCAN's highest saddle over the start, with no zero-point energy or correction for images. Where it has several, those within 0.1 eV of that one were tested too, and some lower ones, as where its prefactor is large. Its rate adds the waiting time over any of them that lengthens the wait by a quarter or more in some method. An untested one may still be the slowest. A rate is along that one way, and counts no time in any minimum but the start. A hop's end may fall further. A single hop may be undone, so these aren't the activation energies of diffusion. Rates are from harmonic transition-state theory with quantum modes and no thermal expansion, times Skodje and Truhlar's tunnelling factor for a parabolic barrier. A prefactor is one saddle's rate divided by exp(−barrier/kT), so it includes the zero-point energy, which the barrier leaves out. Every method's rate has r²SCAN's prefactor, in which any other mode within 15 cm⁻¹ of zero counts as 15. A site that has no such form, as one that traps nothing, has no value. A hop is a site's lowest of its sort in r²SCAN, even where the defect would sooner ionise. A site has no value where none of that sort was converged, and may have none where its search suggests a lower one, so those that have one needn't be typical. Nor has it one in a method in which the hop is shallow, with a filled level at its start or a counted saddle over the conduction edge or within 0.3 eV of it. Two sites of a cell that give the same values, as where they lead to one form, count once. Each quantity is over the sites that have it in all the methods shown, and a method that lacks over a fifth of its sites isn't shown. Sites are grouped by the metals about the vacant site, the hydroxyl's O or the hydride, and for a level about the O that was taken out.", "film's_making": "The film is modelled by 6 cubic and periodic cells of 155 atoms, with no surface and no hydrogen of their own. They're fully oxidised (In at +3, Ti at +4), so no cation dopes them, and they have no carriers. A learned potential cooled each from a melt, at 30 K/ps from 1,900 to 700 K, at no pressure. Its cations began mixed at random, and cells so small can't show whether they would separate. 1 more of this film's cells was dropped for beginning to crystallise. r²SCAN relaxed the cells to zero pressure, though a cube keeps a shear stress, mostly of 1 to 2 GPa, and aged them: it put a vacancy (neutral, and +2) or a proton at each O, or a hydride beside each metal atom, relaxed, undid that and relaxed again, and kept forms that were over 0.04 eV lower with no O–O or metal–metal bond. A wider search can still find lower ones. A sputtered or ALD film isn't made so, and its structure may differ.", "known_errors": {"levels": "A random sample of defects was repeated, across some tens of amorphous oxides of In or Sn with various other cations. At the same structures, 34 r²SCAN levels differed in VASP by 0.03 eV, and 70 formation energies by 0.05 (root mean squares; 2 and 4% of the gap). From each method's conduction edge, 136 levels lay on average 0.53 eV higher in r²SCAN than in the RPA with G₀W₀'s edge, and 0.38 higher in HSE06 (20 and 14% of G₀W₀'s gap). DD-PBE0's and HISS's differed from the RPA's by 2 and 4% of it (root mean squares), though their gaps are 19 and 23% wider. None of those was a one-electron level, or that of a hydroxyl's own search. The following tests are of the same methods in amorphous In–Ga–Zn oxides, and not in this film. At 34 sites r²SCAN's search was repeated with twice the effort and another seed. Of their 60 forms, 49 kept their energy within 0.05 eV. Seven came out lower, by up to 0.4 eV (about 30% of r²SCAN's gap), and four higher, by up to 0.75. Forms in five compositions were relaxed again in cells eight times as large, in r²SCAN at the lower cutoff and with no new search. Some bare vacancies then gave their electrons to the band, and fell by 0.4 to 1.5 eV (30% of r²SCAN's gap or more), so the small cell can hold forms that a film wouldn't. They were all three neutral ones whose filled level lay within 0.3 eV of the conduction edge, three of 13 from there to 0.7, and seven of nine at +1 within 0.6, but none of 13 deeper forms. With electrons kept at the defect, 39 levels moved by 0.05 eV (root mean square; 4% of that gap), and 81 formation energies by 0.06, but 20 others, in which more than five atoms move over 0.5 Å, by 0.18 (15%). Those tests were made before starts that rearrange the film were added at −1. With about twice the starts, that form's energy then stayed within 0.05 eV at 11 of 16 sites, fell at two, by up to 0.7 eV (about half of r²SCAN's gap), and rose at three, by up to 0.5. In cells eight times as large, 20 forms with two electrons trapped beside one H were relaxed again too. Five of the nine whose filled level lay over r²SCAN's conduction edge or within 0.3 eV of it gave them to the band, but none of 11 deeper ones. With their electrons kept, their levels moved by 0.05 eV (root mean square; 3% of r²SCAN's gap).", "hops": "A random sample of defects was repeated, across some tens of amorphous oxides of In or Sn with various other cations. At the same structures, 55 r²SCAN barriers differed in VASP by 0.04 eV (root mean square; 5% of their mean). Against the RPA at the same structures, 227 barriers differed by 14% of their mean in r²SCAN, 8% in HSE06, 7% in DD-PBE0 and 18% in HISS (root mean squares). On average r²SCAN's were 7% lower, and HISS's 7% higher. The following tests are of the same methods in amorphous In–Ga–Zn oxides, and not in this film. At 34 sites r²SCAN's search was repeated with twice the effort and another seed. Of their 50 lowest barriers, 37 stayed within 0.05 eV. The rest moved by a median of 24%, and three several-fold, mostly as the defect began in another form. At the full cutoff and with opposite finite differences, 12 hops' r²SCAN prefactors moved by 0.08 of a decade (root mean square; 20%), but the harmonic approximation itself wasn't tested. Converged again in cells eight times as large, in r²SCAN at the lower cutoff, 61 barriers moved by 0.10 eV (root mean square; 12% of their mean), and most where the defect rearranges the film widely. Nine more had saddles whose filled level lay over r²SCAN's conduction edge or within 0.3 eV of it, and at least four of those ionised. Even with their electrons kept at the defect, the nine fell by 25% on average (17% in HSE06 at those structures), and two by over 75%."}, "lab_check": {"levels": "Nothing that this method gives for defects in this film has been checked against measurements. Against six measured amorphous oxides with Sn or Mg, HSE06's gaps were on average 31% too narrow, and HISS's and DD-PBE0's 12 and 15% off (root mean squares). What follows is of the same method in oxides of In, Ga and Zn alone. We found no measured thermodynamic level or formation energy of this defect in an amorphous film, so those and their trends with composition are unchecked. In crystalline ZnO, r²SCAN makes H on an O site a shallow donor, as is observed. Five of hydrogen's harmonic wavenumbers in crystalline ZnO and In₂O₃ were 5.3% from measured ones in r²SCAN (root mean square, with the stretches' anharmonicity taken out), which just misses our bar of 5%. This defect's two were 8% low and 5% high. HSE06's gap of amorphous InGaZnO₄ is 21% under measured ones, and DD-PBE0's and HISS's are 8 to 9% over.", "hops": "Nothing that this method gives for defects in this film has been checked against measurements. Against six measured amorphous oxides with Sn or Mg, HSE06's gaps were on average 31% too narrow, and HISS's and DD-PBE0's 12 and 15% off (root mean squares). What follows is of the same method in oxides of In, Ga and Zn alone. We found no measured barrier or rate that is known to be this defect's, so these values are unchecked. Models of films' anneals and transistors' drift that were built on like calculations have missed their tests against measurements."}, "density_g/cm³": 6.37, "sites": "12 in 6 cells, each chosen at random, apart from its cell's others", "mean_gap_eV": {"r²SCAN": 1.72, "HSE06": 2.66, "DD-PBE0": 3.28, "HISS": 3.57, "HSE06, relaxed": 2.71}, "sites_that_trap_no_further_electrons_in_r²SCAN,_which_alone_searched_them": 0, "other_sites_by_their_stable_charge_at_the_conduction_edge,_before_any_hop": {"r²SCAN": {"+1": 12}, "HSE06": {"+1": 12}, "DD-PBE0": {"+1": 12}, "HISS": {"+1": 12}, "HSE06, relaxed": {"+1": 9}}, "sites_whose_lowest_way_out_found_in_r²SCAN_is_to_ionise,_by_charge": {"+1": 2}, "the level (+1/−1) from the conduction edge, in eV": {"sites": 12, "mean": {"r²SCAN": 0.7, "HSE06": 0.57, "DD-PBE0": 0.28, "HISS": 0.32}, "standard_deviation": {"r²SCAN": 0.16, "HSE06": 0.19, "DD-PBE0": 0.19, "HISS": 0.24}, "least": {"r²SCAN": 0.51, "HSE06": 0.35, "DD-PBE0": 0.07, "HISS": 0.03}, "most": {"r²SCAN": 1.07, "HSE06": 1.0, "DD-PBE0": 0.7, "HISS": 0.86}, "note": "At 2 of those 12 sites it rests on a form that is shallow in r²SCAN, with a filled level over the conduction edge or within 0.3 eV of it, and half or more of such forms ionised in a larger cell of an In–Ga–Zn oxide."}, "the level (+1/−1) from the conduction edge once each charge has made the most downhill of its lowest few hops, if any, in eV": {"sites": 12, "mean": {"r²SCAN": 0.78, "HSE06": 0.64, "DD-PBE0": 0.35, "HISS": 0.35}, "standard_deviation": {"r²SCAN": 0.21, "HSE06": 0.23, "DD-PBE0": 0.23, "HISS": 0.26}, "least": {"r²SCAN": 0.51, "HSE06": 0.35, "DD-PBE0": 0.07, "HISS": 0.03}, "most": {"r²SCAN": 1.07, "HSE06": 1.0, "DD-PBE0": 0.7, "HISS": 0.86}, "note": "At 2 of those 12 sites it rests on a form that is shallow in r²SCAN, with a filled level over the conduction edge or within 0.3 eV of it, and half or more of such forms ionised in a larger cell of an In–Ga–Zn oxide."}, "the formation energy at charge +1, in eV": {"sites": 12, "mean": {"r²SCAN": 3.11, "HSE06": 3.04, "DD-PBE0": 3.32, "HISS": 3.62, "HSE06, relaxed": 3.06}, "standard_deviation": {"r²SCAN": 0.29, "HSE06": 0.32, "DD-PBE0": 0.32, "HISS": 0.36, "HSE06, relaxed": 0.33}, "least": {"r²SCAN": 2.54, "HSE06": 2.41, "DD-PBE0": 2.7, "HISS": 2.9, "HSE06, relaxed": 2.41}, "most": {"r²SCAN": 3.58, "HSE06": 3.48, "DD-PBE0": 3.77, "HISS": 4.05, "HSE06, relaxed": 3.5}, "HSE06's_mean_by_the_metals": {"In2Ti": "3.00 at 3 sites", "In3": "2.93 at 3 sites", "In4": "2.87 at 3 sites"}}, "the formation energy at charge −1, in eV": {"sites": 12, "mean": {"r²SCAN": 4.51, "HSE06": 4.18, "DD-PBE0": 3.89, "HISS": 4.27}, "standard_deviation": {"r²SCAN": 0.49, "HSE06": 0.55, "DD-PBE0": 0.55, "HISS": 0.64}, "least": {"r²SCAN": 3.69, "HSE06": 3.45, "DD-PBE0": 3.15, "HISS": 3.69}, "most": {"r²SCAN": 5.47, "HSE06": 5.38, "DD-PBE0": 5.07, "HISS": 5.77}, "note": "At 2 of those 12 sites it rests on a form that is shallow in r²SCAN, with a filled level over the conduction edge or within 0.3 eV of it, and half or more of such forms ionised in a larger cell of an In–Ga–Zn oxide."}, "the trapped electrons' Kohn–Sham level, where it's the highest filled one, at charge −1, from the conduction edge, in eV": {"sites": 12, "mean": {"r²SCAN": -0.56, "HSE06": -1.1, "DD-PBE0": -1.7, "HISS": -1.59}, "standard_deviation": {"r²SCAN": 0.22, "HSE06": 0.26, "DD-PBE0": 0.26, "HISS": 0.3}, "least": {"r²SCAN": -0.83, "HSE06": -1.38, "DD-PBE0": -1.99, "HISS": -1.96}, "most": {"r²SCAN": -0.15, "HSE06": -0.67, "DD-PBE0": -1.26, "HISS": -1.05}, "note": "It leaves out any site whose level is buried in the valence band in one of these methods, and so may be too shallow. At 2 of those 12 sites it rests on a form that is shallow in r²SCAN, with a filled level over the conduction edge or within 0.3 eV of it, and half or more of such forms ionised in a larger cell of an In–Ga–Zn oxide."}, "the energy of filling the same site's vacancy from H₂, from charge 0 to +1, for each H and with electrons at the conduction edge, in eV": {"sites": 9, "mean": {"r²SCAN": -0.6, "HSE06": -0.43, "DD-PBE0": -0.14, "HISS": -0.32, "HSE06, relaxed": -0.38}, "standard_deviation": {"r²SCAN": 0.42, "HSE06": 0.42, "DD-PBE0": 0.43, "HISS": 0.44, "HSE06, relaxed": 0.43}, "least": {"r²SCAN": -1.32, "HSE06": -1.09, "DD-PBE0": -0.82, "HISS": -0.95, "HSE06, relaxed": -1.05}, "most": {"r²SCAN": -0.15, "HSE06": 0.14, "DD-PBE0": 0.43, "HISS": 0.36, "HSE06, relaxed": 0.24}}, "the energy of filling the same site's vacancy from H₂, from charge +2 to +1, for each H and with electrons at the conduction edge, in eV": {"sites": 10, "mean": {"r²SCAN": -0.21, "HSE06": -0.33, "DD-PBE0": -0.62, "HISS": -0.77}, "standard_deviation": {"r²SCAN": 0.56, "HSE06": 0.55, "DD-PBE0": 0.56, "HISS": 0.55}, "least": {"r²SCAN": -1.42, "HSE06": -1.53, "DD-PBE0": -1.83, "HISS": -1.94}, "most": {"r²SCAN": 0.49, "HSE06": 0.41, "DD-PBE0": 0.12, "HISS": 0.06}}, "the barrier of the lowest hop found at charge +1 (from H on metal to a hydroxyl), in eV": {"sites": 11, "mean": {"r²SCAN": 1.11, "HSE06": 1.13, "DD-PBE0": 1.13, "HISS": 1.31, "HSE06, relaxed": 1.13}, "standard_deviation": {"r²SCAN": 0.47, "HSE06": 0.46, "DD-PBE0": 0.46, "HISS": 0.53, "HSE06, relaxed": 0.46}, "least": {"r²SCAN": 0.42, "HSE06": 0.4, "DD-PBE0": 0.41, "HISS": 0.5, "HSE06, relaxed": 0.42}, "most": {"r²SCAN": 2.02, "HSE06": 2.01, "DD-PBE0": 2.02, "HISS": 2.23, "HSE06, relaxed": 1.99}, "HSE06's_mean_by_the_metals": {"In2Ti": "0.87 at 3 sites", "In3": "1.16 at 3 sites", "In4": "1.13 at 3 sites"}, "note": "In r²SCAN the defect would probably ionise first at 2 of them."}, "log10 of the rate per second of the lowest hop found at charge +1 (from H on metal to a hydroxyl), at 100 °C": {"sites": 11, "mean": {"r²SCAN": -0.5, "HSE06": -0.8, "DD-PBE0": -0.9, "HISS": -3.3, "HSE06, relaxed": -0.9}, "standard_deviation": {"r²SCAN": 6.7, "HSE06": 6.3, "DD-PBE0": 6.3, "HISS": 6.8, "HSE06, relaxed": 6.2}}, "log10 of the rate per second of the lowest hop found at charge +1 (from H on metal to a hydroxyl), at 250 °C": {"sites": 11, "mean": {"r²SCAN": 3.4, "HSE06": 3.2, "DD-PBE0": 3.1, "HISS": 1.4, "HSE06, relaxed": 3.1}, "standard_deviation": {"r²SCAN": 4.9, "HSE06": 4.6, "DD-PBE0": 4.6, "HISS": 4.9, "HSE06, relaxed": 4.5}}, "log10 of the rate per second of the lowest hop found at charge +1 (from H on metal to a hydroxyl), at 400 °C": {"sites": 11, "mean": {"r²SCAN": 5.6, "HSE06": 5.4, "DD-PBE0": 5.4, "HISS": 4.1, "HSE06, relaxed": 5.4}, "standard_deviation": {"r²SCAN": 3.8, "HSE06": 3.6, "DD-PBE0": 3.6, "HISS": 3.8, "HSE06, relaxed": 3.6}}, "the barrier of the lowest hop found at charge +1 (H moves among the metals), in eV": {"sites": 9, "mean": {"r²SCAN": 1.41, "HSE06": 1.37, "DD-PBE0": 1.38, "HISS": 1.43, "HSE06, relaxed": 1.37}, "standard_deviation": {"r²SCAN": 0.67, "HSE06": 0.71, "DD-PBE0": 0.7, "HISS": 0.77, "HSE06, relaxed": 0.7}, "least": {"r²SCAN": 0.47, "HSE06": 0.25, "DD-PBE0": 0.27, "HISS": 0.18, "HSE06, relaxed": 0.24}, "most": {"r²SCAN": 2.34, "HSE06": 2.37, "DD-PBE0": 2.37, "HISS": 2.57, "HSE06, relaxed": 2.36}, "note": "In r²SCAN the defect would probably ionise first at 2 of them."}, "log10 of the rate per second of the lowest hop found at charge +1 (H moves among the metals), at 100 °C": {"sites": 9, "mean": {"r²SCAN": -5.9, "HSE06": -5.4, "DD-PBE0": -5.4, "HISS": -6.2, "HSE06, relaxed": -5.4}, "standard_deviation": {"r²SCAN": 8.9, "HSE06": 9.4, "DD-PBE0": 9.4, "HISS": 10.3, "HSE06, relaxed": 9.4}}, "log10 of the rate per second of the lowest hop found at charge +1 (H moves among the metals), at 250 °C": {"sites": 9, "mean": {"r²SCAN": -0.5, "HSE06": -0.1, "DD-PBE0": -0.1, "HISS": -0.6, "HSE06, relaxed": -0.1}, "standard_deviation": {"r²SCAN": 6.4, "HSE06": 6.7, "DD-PBE0": 6.7, "HISS": 7.3, "HSE06, relaxed": 6.7}}, "log10 of the rate per second of the lowest hop found at charge +1 (H moves among the metals), at 400 °C": {"sites": 9, "mean": {"r²SCAN": 2.6, "HSE06": 2.9, "DD-PBE0": 2.9, "HISS": 2.4, "HSE06, relaxed": 2.9}, "standard_deviation": {"r²SCAN": 5.0, "HSE06": 5.2, "DD-PBE0": 5.2, "HISS": 5.7, "HSE06, relaxed": 5.2}}}